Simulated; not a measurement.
{"formula": "AlPS4", "space_group": "I222", "property": "band gap under pressure", "method": {"name": "r²SCAN+rVV10, from cells of slightly less and more volume with the shape and atoms relaxed, at 0 K", "program": "dft", "known_error": "In our tests of r²SCAN on nine mostly stiff crystals without moments, the gap's dE/d ln V was on average 1.0 eV from the measured one and its dE/dP 7 meV per GPa, though a soft crystal's error per GPa can be many times that."}, "notes": ["Its molecules, chains or layers are only weakly bound to one another, so the modulus, and any slope per GPa, is rough.", "The remaining notes are on the crystal's structure and ground state.", "The gap in r²SCAN+rVV10 is typically 20 to 30% too narrow, by our tests."], "caution": "Some of these results are doubtful; see the notes after them.", "structure": {"cell": {"a": 5.652, "b": 5.681, "c": 9.124}, "sites": [["Al", "2a", 0, 0, 0], ["P", "2b", 0.5, 0, 0], ["S", "8k", 0.2233, 0.2941, 0.3765]], "relaxed_in": "r²SCAN+rVV10", "starting_structure": "a calculated one from the Materials Project"}, "values": {"gap_slope_with_pressure_meV_per_GPa": -213, "gap_slope_with_log_volume_eV": 2.54, "least_direct_gap_slope_with_log_volume_eV": 0.75, "hydrostatic_bulk_modulus_GPa": 11.9}, "ground_state": {"method": "r²SCAN+rVV10", "program": "dft", "energy_above_hull_meV_per_atom": 10, "band_gap_eV": 2.75, "magnetic_order": "none"}, "notes_on_the_results": {"notes": ["With 2% less and more volume (steps of 0.02 in ln V), and the shape and atoms relaxed, the pressure changes by +0.26 and −0.22 GPa, which is a bulk modulus of 11.9 GPa. Each 1% of volume changes a by 0.07%, b by 0.65% and c by 0.27%.", "The r²SCAN+rVV10 gap changes by −52 meV when squeezed and by +49 meV when stretched, so dE/d ln V is 2.54 eV and dE/dP is −213.4 meV per GPa.", "The least direct gap changes by −14 meV when squeezed and by +16 meV when stretched, so its dE/d ln V is 0.75 eV and its dE/dP is −63.4 meV per GPa.", "A slope of under 1 eV in the volume is within the method's error, so even its sign is unsure.", "The remaining notes are on the crystal's structure and ground state.", "The crystal lies 10 meV per atom above another structure of this formula, one built by analogy with a form of GaPS₄, in space group P2_1/c."]}, "run_times": {"this_property": ["r²SCAN+rVV10 relaxation in a fixed cell, 6 runs (6 atoms, 245 k-points): from 5 s (1 step) to 9 s (3 steps) on 16 vCPUs (AMD EPYC), summing to 44 s.", "r²SCAN+rVV10 single point with band energies, 3 runs (6 atoms, 72 k-points, bands at 58 k-points): 9 s each on 4 vCPUs (AMD EPYC), summing to 27 s.", "Together these used 14 vCPU-minutes."]}}